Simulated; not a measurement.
{"title": "F* + H* → HF(g), at the two atoms of one dimer (Si–F and Si–H) on Si(001)-2×1", "sort": "recombinative desorption", "process": "epitaxy on Si from the vapour, or its doping, pretreatment or contamination", "equation": "F* + H* → HF(g)", "surface": "Si(001)-2×1: rows of dimers, eight to a cell. It is clean but for the reacting site. The site is the two atoms of one dimer (Si and Si), of which the first bears F and the second H. In the equation, * marks a group on the surface.", "series": [{"series": "recombinative desorption, as the reaction changes (crystal: Si; face: (001)-2×1; cover of the other sites: none; site: the two atoms of one dimer)", "what_changes": "the reaction", "here": "F* + H* → HF(g), at the two atoms of one dimer (Si–F and Si–H)"}, {"series": "recombinative desorption, as the crystal changes (reaction: F* + H* → HF(g); face: (001)-2×1; cover of the other sites: none; site: the two atoms of one dimer)", "what_changes": "the crystal", "here": "Si, at the two atoms of one dimer (Si–F and Si–H)"}, {"series": "recombinative desorption, as the face changes (reaction: F* + H* → HF(g); crystal: Si; cover of the other sites: none)", "what_changes": "the face", "here": "(001)-2×1, at the two atoms of one dimer (Si–F and Si–H)"}, {"series": "recombinative desorption, as the cover of the other sites changes (reaction: F* + H* → HF(g); crystal: Si; face: (001)-2×1; at the two atoms of one dimer (Si–F and Si–H))", "what_changes": "the cover of the other sites", "here": "none"}, {"series": "recombinative desorption, as the site changes (reaction: F* + H* → HF(g); crystal: Si; face: (001)-2×1; cover of the other sites: none)", "what_changes": "the site", "here": "at the two atoms of one dimer (Si–F and Si–H)"}, {"series": "recombinative desorption, as the site's atoms change (reaction: F* + H* → HF(g); crystal: Si; face: (001)-2×1; cover of the other sites: none; site: the two atoms of one dimer)", "what_changes": "the site's atoms", "here": "at the two atoms of one dimer (Si–F and Si–H)"}], "method": {"slab": "The slab has 7 atomic layers, and was built at the bulk's r²SCAN+rVV10 lattice constants. Its lowest two layers are held, as is the underside's ending of H. The top's reconstruction and cover were chosen, and weren't tested against others. For this record DFT relaxed all but the 64 held atoms of the slab's 146 (Si₁₁₂H₃₃F), in a periodic cell of 15.37 by 15.37 Å at 90° (2.36 nm²) that is 25 Å high.", "dft": "Plane-wave PAW DFT in our DFT code, with a cutoff of 570 eV (around which the plane waves fade out), the single k-point (0.25, 0.25), Gaussian smearing of 0.02 eV and a dipole correction. Each gas is one molecule in a box, at the same cutoff. Structures were converged on r²SCAN+rVV10's own forces, to 0.03 eV/Å unless a doubt says otherwise, by our optimiser, in which a learned potential only chooses the next point. Each energy is then a single point with a search for lower electronic states, magnetic ones included. The values in HSE06-D3(BJ), rev-vdW-DF2 and RPBE are such single points on r²SCAN+rVV10's structures, and not those methods' own minima or saddles. RPBE has no dispersion term, so can put a state that dispersion binds, as it does a large adsorbed molecule, far too high.", "search": "Paths were searched with the potential PET-MAD (PET-MAD-S 1.6, learned from r²SCAN without spin), with D3(BJ) added. From 3 choices of reacting atoms it relaxed 95 poses with the bonds half made, tried to climb from 3 of them to saddles, and drove the bonds from 10 other starts, and found 11 paths, repeats included. 2 of the lowest paths were then tried in DFT. The record gives one that runs downhill from the gas if there is one, and otherwise the lowest, preferring those without side reactions. A lower path, or another reaction altogether, may exist.", "zero_point_terms": "They are harmonic, from the vibrations of 8 atoms at and around the reacting bonds, with all the others held. Each is for r²SCAN+rVV10's own states, and needn't suit a method whose value is between others."}, "known_errors": ["This sort of step missed our check against measurements. Against 6 measured barriers to the desorption of H₂ from Si, Ge and diamond, and of HCl and HBr from Ge, with zero-point terms added and the lowest of our mechanisms for each, r²SCAN+rVV10 was off by 0.33 eV on average (15% of their mean size), and too high in 4. On the same structures the error was 0.34 eV (15%) in HSE06-D3(BJ), 0.43 eV (19%) in rev-vdW-DF2, 0.49 eV (21%) in RPBE. Of 8 differences over 0.3 eV between those cases, r²SCAN+rVV10 had the right sign in 8, and was off by 0.63 eV (39%) on average. Most of the references rest on desorption peaks with an assumed prefactor, and are uncertain by about 15%. The largest misses, on diamond, are each for one mechanism. ", "In 94 random steps of this kind, a second search with two to four times the tries found a path more than 0.1 eV lower, or one with no barrier, in 6, where barriers averaged 1.0 eV. Six slower ones hadn't ended, and neither search can find a mechanism that wasn't among its routes.", "On our structures, mostly of non-metals, VASP's single points repeated 133 of r²SCAN+rVV10's barriers to 0.008 eV on average (1% of their mean size), and 159 reaction energies to 0.012 eV (1%). A finer k-mesh moved such values by under 0.01 eV on average (under 1%), and by 0.17 eV at most.", "Energies are electronic ones, extrapolated to no smearing, with no zero-point, thermal or entropy terms and no spin–orbit coupling. They hold for this slab and coverage, and the slab's size wasn't varied for this case."], "doubts": ["Some of these results are doubtful; see the notes after them."], "reacting_bonds": {"site_and_mechanism": "the two groups join and leave", "bonds_to_form": ["F145–H146"], "bonds_to_break": ["Si12–H146"], "bonds_free_to_break_or_stay": ["Si11–F145"]}, "outcome": "No saddle was found. The atoms were dragged into the product's bonding, and fell out of it when they were let go. So as far as it was followed, the step needs only the rise to the products apart. The rest of the way to the gas wasn't calculated.", "values": [{"quantity": "rise with no saddle", "definition": "The energy of the products apart less that of the surface before the step. r²SCAN+rVV10 found no saddle on the way. The other methods didn't test for one.", "eV": {"r²SCAN+rVV10": 3.11, "HSE06-D3(BJ)": 2.89, "rev-vdW-DF2": 2.81, "RPBE": 2.53}, "agreement": "The slab's 3 methods with dispersion span 0.30 eV, or 10% of r²SCAN+rVV10's value.", "zero_point_term_to_add_eV": {"r²SCAN+rVV10": -0.04}}, {"quantity": "reaction energy", "definition": "The energy of the products apart less that of the surface before the step. It's negative where the step releases energy. The surface after is the lowest of 3 relaxed forms.", "eV": {"r²SCAN+rVV10": 3.11, "HSE06-D3(BJ)": 2.89, "rev-vdW-DF2": 2.81, "RPBE": 2.53}, "agreement": "The slab's 3 methods with dispersion agree on the sign, and span 0.30 eV, or 10% of r²SCAN+rVV10's value. RPBE, without dispersion, has the same sign as r²SCAN+rVV10.", "zero_point_term_to_add_eV": {"r²SCAN+rVV10": -0.04}}], "notes": ["HSE06-D3(BJ)'s values are less sure, since the program warned of the surface before the step and the surface after the step (dispersion reference change)."], "states": {"about": "All of these are r²SCAN+rVV10's, unless a key names another method. An atom's number is its place in the cell, and a bonded neighbour is any atom within about 1.3 times the sum of the covalent radii, which at a saddle can be a mere contact. Energies count from the surface before the step, with any arriving gas far away. Stiff vibrations are the harmonic ones above 1300 cm⁻¹, of the atoms around the reacting bonds alone. Bader's charges are left out where their basins were doubtful, and on a slab with covalent bonds between like atoms, where their signs can mislead. Löwdin's are on another scale, and are too positive by the electrons that their orbitals miss, as their mean shows. A slab's gap and edges are those of the whole thin slab at its k-points, surface states and underside included, so they aren't the material's own. Those points omit Γ, so they can overstate even the slab's gap, and serve only to compare states. Where a molecule has no bound empty level, its LUMO is a state of its box. The dipole is the whole cell's, and is positive where its positive end is on top.", "in_order": [{"state": "the surface before the step", "is": "a minimum", "energy_eV": 0.0, "lengths_Å": {"F145–H146": 3.48, "Si12–H146": 1.49, "Si11–F145": 1.61}, "stiff_vibrations_per_cm": [2164], "bonded_neighbours_Å": {"Si11": "F145 1.61, Si23 2.36, Si27 2.36, Si12 2.40", "Si12": "H146 1.49, Si24 2.36, Si28 2.36, Si11 2.40", "F145": "Si11 1.61", "H146": "Si12 1.49"}, "loewdin_charges_e": {"Si11": 0.72, "Si12": 0.12, "F145": -0.47, "H146": -0.03, "mean of all atoms": 0.04}, "gap_eV": {"r²SCAN+rVV10": 0.64, "HSE06-D3(BJ)": 1.02}, "band_edges_from_the_vacuum_eV": {"r²SCAN+rVV10": {"highest_filled": -5.41, "lowest_empty": -4.77}, "HSE06-D3(BJ)": {"highest_filled": -5.59, "lowest_empty": -4.56}}, "dipole_e_Å": -0.39}, {"state": "the path's start", "is": "a minimum", "energy_eV": 0.0, "lengths_Å": {"F145–H146": 3.46, "Si12–H146": 1.49, "Si11–F145": 1.61}}, {"state": "the path's end", "is": "no minimum, but the point to which the atoms were dragged", "energy_eV": 3.12, "lengths_Å": {"F145–H146": 0.93, "Si12–H146": 3.33, "Si11–F145": 3.82}}, {"state": "the surface after the step", "is": "a minimum", "bonded_neighbours_Å": {"Si11": "Si27 2.33, Si23 2.33, Si12 2.34", "Si12": "Si11 2.34, Si24 2.39, Si28 2.39"}, "loewdin_charges_e": {"Si11": 0.24, "Si12": -0.12, "mean of all atoms": 0.04}, "gap_eV": {"r²SCAN+rVV10": 0.58, "HSE06-D3(BJ)": 0.96}, "band_edges_from_the_vacuum_eV": {"r²SCAN+rVV10": {"highest_filled": -5.35, "lowest_empty": -4.76}, "HSE06-D3(BJ)": {"highest_filled": -5.51, "lowest_empty": -4.55}}, "dipole_e_Å": -0.33}, {"state": "the leaving gas", "is": "a molecule of HF", "lengths_Å": {"F145–H146": 0.92}, "stiff_vibrations_per_cm": [4095], "bonded_neighbours_Å": {"F145": "H146 0.92", "H146": "F145 0.92"}, "loewdin_charges_e": {"F145": -0.46, "H146": 0.53, "mean of all atoms": 0.04}, "homo_lumo_gap_eV": {"r²SCAN+rVV10": 9.74, "HSE06-D3(BJ)": 10.74}}]}, "structures": {"about": "Positions in Å of the reacting groups and the atoms that hold them, with the vacuum along +z. The slab is periodic in its plane, so two bonded atoms may be printed a cell apart. The minima and saddles are r²SCAN+rVV10's.", "the path's start": "Si11 8.50 7.69 14.98; Si12 10.90 7.69 14.98; Si23 7.79 5.80 13.76; Si24 11.42 5.71 13.80; Si27 7.79 9.58 13.76; Si28 11.42 9.66 13.80; F145 7.91 7.69 16.48; H146 11.37 7.69 16.40", "the surface after the step": "Si11 8.68 7.69 14.54; Si12 10.90 7.69 15.26; Si23 7.79 5.66 13.80; Si24 11.42 5.87 13.80; Si27 7.79 9.72 13.80; Si28 11.42 9.50 13.80"}, "notes_on_the_results": {"doubts": ["Another proposed path, which might be lower, came to nothing in DFT. It reacted in another way first."]}, "run_times": ["relaxations with the learned potential PET-MAD and D3(BJ) (146 atoms): 55 s on 8 vCPUs (Intel Xeon).", "r²SCAN+rVV10 relaxation in our DFT code, with the learned potential PET-MAD choosing the steps, 6 runs (144 to 146 atoms): 72 to 223 s each on 16 vCPUs (AMD EPYC, Intel Xeon).", "r²SCAN+rVV10 single point in our DFT code, with a search for lower electronic states, 9 runs (144 to 146 atoms): 148 to 597 s each on 16 vCPUs (AMD EPYC, Intel Xeon).", "search for the step's paths with the learned potential PET-MAD and D3(BJ) (146 atoms): 1,754 s on 16 vCPUs (Intel Xeon).", "r²SCAN+rVV10 search for saddles and their ends in our DFT code, with the learned potential PET-MAD choosing the steps (146 atoms): 36,236 s on 16 vCPUs (AMD EPYC).", "r²SCAN+rVV10 relaxation of a molecule in our DFT code, with the learned potential PET-MAD choosing the steps (2 atoms): 21 s on 8 vCPUs (AMD EPYC).", "r²SCAN+rVV10 single point of a molecule in our DFT code, with a search for lower electronic states (2 atoms): 35 s on 8 vCPUs (Intel Xeon).", "rev-vdW-DF2 single point of a molecule in our DFT code, with a search for lower electronic states (2 atoms): 16 s on 8 vCPUs (Intel Xeon).", "RPBE single point of a molecule in our DFT code, with a search for lower electronic states (2 atoms): 18 s on 8 vCPUs (Intel Xeon).", "HSE06-D3(BJ) single point of a molecule in our DFT code, with a search for lower electronic states (2 atoms): 22 s on 8 vCPUs (Intel Xeon).", "rev-vdW-DF2 single point in our DFT code, with a search for lower electronic states, 2 runs (144 to 146 atoms): 200 to 235 s each on 16 vCPUs (Intel Xeon).", "RPBE single point in our DFT code, with a search for lower electronic states, 2 runs (144 to 146 atoms): 47 to 91 s each on 16 vCPUs (AMD EPYC).", "HSE06-D3(BJ) single point in our DFT code, with a search for lower electronic states, 2 runs (144 to 146 atoms): 21 to 22 s each on one H100.", "r²SCAN+rVV10 force constants by finite differences in our DFT code, 2 runs (144 to 146 atoms): 497 to 549 s each on 16 vCPUs (AMD EPYC).", "r²SCAN+rVV10 force constants by finite differences in our DFT code (2 atoms): 49 s on 8 vCPUs (Intel Xeon)."]}